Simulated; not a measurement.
{"formula": "BiMoO4Br", "space_group": "C2/m", "property": "relaxed structure and formation energy", "method": {"name": "r²SCAN", "program": "dft", "known_error": "On oxides and halides in our tests, it missed measured formation enthalpies by 0.07 eV per atom and volumes by 1% on average. Its competing phases and elements may have used any of our builds. Put on one zero, their energies agreed within 0.13 meV per atom in nine of ten, but about one magnetic run in fifty ended in another state."}, "notes": ["A learned potential took the relaxation's first steps, and DFT finished it. No distortion of lower symmetry was looked for, except any that an order of spins or orbitals brings, so the crystal may be unstable against one.", "The values with spin–orbit coupling rest on a further run, with no atom moved. All the others leave it out. In our tests on four compounds of Pb, formation energies lay 0.12 eV per atom below measured enthalpies on average without the coupling, and 0.03 below with it.", "The hull is built from a list of measured and predicted phases of these elements, in the same method. Most of those were relaxed by a learned potential and then loosely by DFT, which in a few left the potential's cell as it was.", "In our tests the cohesive energies of 22 transition metals missed by 0.4 eV per atom on average, and a compound carries its elements' errors in proportion.", "Without spin–orbit coupling, which lowers free atoms of Tl, Pb, Bi and Po, the cohesive energy is too high.", "A label such as O1 counts that element's sites, in the structure's order.", "Our list of phases has no other structure of this formula, so none was compared.", "With spin–orbit coupling a gap in r²SCAN is usually too narrow, so it needn't be nearer the real one than the gap without."], "structure": {"cell": {"a": 10.688, "b": 7.427, "c": 7.182, "beta": 107.84}, "sites": [["Bi", "4i", 0.221, 0, 0.1466], ["Mo", "4i", 0.3649, 0, 0.7323], ["O", "4i", 0.307, 0, 0.4733], ["O", "4i", 0.4639, 0, 0.1924], ["O", "8j", 0.197, 0.3102, 0.1729], ["Br", "4i", 0.0085, 0, 0.7496]], "relaxed_in": "r²SCAN", "before_relaxation": {"source": "a calculated one from the Alexandria database", "space_group": "C2/m", "cell": {"a": 10.781, "b": 7.538, "c": 7.309, "beta": 107.76}, "sites": [["Bi", "4i", 0.2193, 0, 0.1482], ["Mo", "4i", 0.3642, 0, 0.7321], ["O", "4i", 0.302, 0, 0.474], ["O", "4i", 0.4633, 0, 0.198], ["O", "8j", 0.1962, 0.3091, 0.1708], ["Br", "4i", 0.0119, 0, 0.7553]]}}, "values": {"formation_energy_eV_per_atom": -1.703, "energy_above_hull_meV_per_atom": 12, "cohesive_energy_eV_per_atom": 4.65, "band_gap_eV": 3.0, "gap_is_direct": true, "least_direct_gap_eV": 3.0, "density_g_per_cm3": 5.49, "volume_Å3_per_atom": 19.38, "magnetic_order": "none", "formation_energy_with_spin_orbit_eV_per_atom": -1.63, "band_gap_with_spin_orbit_eV": 2.53, "least_direct_gap_with_spin_orbit_eV": 2.53, "dimensions_of_bonding": 3, "is_polar": false, "nearest_neighbours_Å": {"Mo–O": 1.74, "Bi–O": 2.24, "Bi–Br": 2.77}, "neighbours": {"Bi": "4 O (1 at 2.24, 2 at 2.33 and 1 at 2.51 Å) and 2 Br at 2.77 and 3.05 Å [2 more O at 3.04 Å]", "Mo": "4 O (1 at 1.74, 1 at 1.77 and 2 at 1.78 Å) [MoO₄ tetrahedron, angles 105 to 111°]", "O1": "1 Mo at 1.77 Å and 1 Bi at 2.24 Å (Mo–O–Bi 176°)", "O2": "1 Mo at 1.74 Å and 1 Bi at 2.51 Å (Mo–O–Bi 170°)", "O3": "1 Mo at 1.78 Å and 1 Bi at 2.33 Å (Mo–O–Bi 151°)", "Br": "2 Bi at 2.77 and 3.05 Å (102° apart)"}, "shortest_distances_of_other_pairs_Å": {"Bi–Mo": 3.74}, "lowest_mixture_of_other_formulas": [{"formula": "MoO3", "space_group": "P2_1/c", "share_of_atoms": 0.571, "formation_energy_eV_per_atom": -2.069, "structure_is_from": "the Materials Project"}, {"formula": "BiOBr", "space_group": "P4/nmm", "share_of_atoms": 0.429, "formation_energy_eV_per_atom": -1.242, "structure_is_from": "the Materials Project"}], "energy_above_that_mixture_meV_per_atom": 12}, "notes_on_the_results": {"notes": ["Through its 4 O and 2 Br, Bi shares an edge with 1 Bi, and corners with 4 Mo. Through its 4 O, Mo shares corners with 4 Bi.", "The formation energy is relative to rhombohedral Bi, bcc Mo, O₂ molecules and solid Br₂.", "The MoO₃ in the mixture lies 28 meV per atom below a measured form, which is in space group Pnma (COD 9014987).", "No moments survive from a start with parallel spins.", "The band gap is direct, at the zone-boundary point k = (1, 0, 0). Here k is in the reciprocal axes of the conventional cell.", "Without spin–orbit coupling, a wide gap in r²SCAN of an oxide of Bi is typically within about 10% of the measured edge of absorption."]}, "run_times": {"relaxation_and_ground_state": ["The learned potential PET-MAD, first guess at the structure, which DFT may not use (14 atoms): 9 s on 4 vCPUs (AMD EPYC).", "r²SCAN single point, 3 runs (14 atoms): from 6 s (24 k-points) to 21 s (144 k-points) on 4 vCPUs (Intel Xeon), summing to 45 s.", "r²SCAN relaxation (14 atoms, 45 k-points, 9 steps): 8 s on 16 vCPUs (Intel Xeon).", "r²SCAN single point with band energies (14 atoms, 45 k-points, bands at 77 k-points): 11 s on 16 vCPUs (Intel Xeon).", "r²SCAN single point with band energies (14 atoms, 45 k-points, bands at 5 k-points): 10 s on 4 vCPUs (Intel Xeon).", "r²SCAN+SOC single point with band energies, 2 runs (14 atoms, 24 k-points): 8 s (bands at 11 k-points) and 18 s (with a search for the band edges over many further k-points) on 16 vCPUs (Intel Xeon).", "Together these used 16 vCPU-minutes."]}}